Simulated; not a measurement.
{"material": "amorphous Ga₀.₇Zr₀.₃O₁.₆₅ on Ge", "family": "amorphous insulators on silicon, germanium and other cubic channels", "design": {"channel": "Ge", "host": "Ga", "guest": "Zr", "share": 0.3, "nitrogen": 0}, "what": "one periodic stack of amorphous Ga₀.₇Zr₀.₃O₁.₆₅ and Ge(001), with two interfaces", "formula": "Ga38Zr16Ge88O105", "method": "A stack is periodic, with two abrupt interfaces on Ge(001), and has no native oxide, interlayer, hydrogen or fixed charge. The insulator has just enough extra anions to take the electrons of the faces' cut bonds. The insulator was melted and quenched between the faces by the learned potential PET-MAD, with every mass set to 25 u, under restraints that keep the channel whole, its back bonds free of anions, the anions apart and the film unpolarised. Then r²SCAN relaxed it for up to about eight steps at one k-point, with the channel's inner planes held, and lined up the two sides by the potentials at their atoms. The insulator's edges are medians over 6 cells of the glass alone, which PET-MAD quenched and r²SCAN relaxed. They are from PBE0 with 1/ε∞ of exact exchange, in one snapshot of PET-MAD's zero-point and 300 K vibrations. The channel's edges are HSE06's at r²SCAN's lattice, with the valence edge raised as spin–orbit coupling raises r²SCAN's. The code is our DFT code, but for the channel's lattice and spin–orbit shift and the glass's ε∞, which are VASP's.", "check_against_measurements": {"summary": "This method failed its check, against internal photoemission from one group on 12 channels and photoemission from seven groups on silicon. Between channels, a change in the insulator's conduction edge over the channel's valence edge was 0.68 eV off (root mean square), where 0.5 was allowed and predicting no change gives 0.70. A change of insulator was 0.69 eV off for electrons, against 0.64, and 0.87 for holes, against 0.92. Without silica, both were about twice as far off as predicting no change. Against internal photoemission, the conduction edges of insulators other than silica lay 0.5 eV too low on silicon, on average, and 0.5 eV too high on germanium. Barriers for holes were 0.7 eV too high on average, and Al₂O₃'s and HfO₂'s on silicon 0.9 to 2.3 eV too high. Nine of the alloy channels weren't compared, SiGe among them. The channel's gap, which the barrier for electrons subtracts, is unchecked, as are the density, the permittivity and the bonds.", "properties": {}}, "caveats": ["The potential feels no long-range field, and it sets where the ions near the interface end up, and so the interface's dipole. Melting eight pairs again in r²SCAN moved their mean barriers by up to 0.7 eV, and the standard errors leave that out.", "A stack has a gap if r²SCAN gives it over 0.3 eV at its one k-point. The others are averaged in, and the mean is unsound if they are the majority.", "By our own rule, a cell is partly crystallised if its cations' strongest Bragg peak is over half a perfect crystal's. Glassy ones have 0.15 to 0.4 of it, and some lie between.", "The hybrid's gaps of these glasses can miss those of real films by about 2 eV either way. Silica's is 9.9 eV against a measured 8.9 (Afanas'ev and Stesmans, 2000)."], "this_stack": {"electron_barrier_ev": 1.615, "hole_barrier_ev": 3.07, "r2scan_gap_at_one_k_point_ev": 0.984}, "mean_of_all_stacks": {"electron_barrier_ev": 1.096, "hole_barrier_ev": 3.588, "percent_with_a_gap": 100.0}, "partly_crystallised": false, "strongest_bragg_peak_of_the_cations": 0.195, "mean_atom_of_the_channel_faces": {"bonds_to_insulator_anions": 2.0, "bonds_to_insulator_cations": 0.0, "bonds_along_the_face": 0.0, "share_with_under_four_bonds": 0.0}, "largest_force_left_ev_angstrom": 0.152, "quench_ps": 14.4, "structure_from_learned_potential": {"lattice_angstrom": [[11.361, 0.0, 0.0], [0.0, 11.361, 0.0], [0.0, 0.0, 33.159]], "sites_fractional": [["Ge", 0.977, 0.9859, 0.4268], ["Ge", 0.2626, 0.2597, 0.4329], ["Ge", 0.9869, 0.496, 0.4278], ["Ge", 0.2819, 0.7787, 0.4251], ["Ge", 0.4759, 0.0008, 0.4273], ["Ge", 0.7796, 0.28, 0.4304], ["Ge", 0.4686, 0.4814, 0.4337], ["Ge", 0.7693, 0.7784, 0.4253], ["Ge", 0.1267, 0.3774, 0.3887], ["Ge", 0.3653, 0.1301, 0.3838], ["Ge", 0.1262, 0.8792, 0.3862], ["Ge", 0.3789, 0.6249, 0.3855], ["Ge", 0.6236, 0.3804, 0.3909], ["Ge", 0.8735, 0.1324, 0.3855], ["Ge", 0.6263, 0.8916, 0.3865], ["Ge", 0.8759, 0.632, 0.3849], ["Ge", 0.0052, 0.2522, 0.344], ["Ge", 0.2468, 0.0017, 0.342], ["Ge", 0.0039, 0.7519, 0.343], ["Ge", 0.2504, 0.5002, 0.3439], ["Ge", 0.5026, 0.2532, 0.3448], ["Ge", 0.7517, 0.0066, 0.3424], ["Ge", 0.5065, 0.7536, 0.3442], ["Ge", 0.7471, 0.5024, 0.3447], ["Ge", 0.125, 0.125, 0.2998], ["Ge", 0.375, 0.375, 0.2998], ["Ge", 0.125, 0.625, 0.2998], ["Ge", 0.375, 0.875, 0.2998], ["Ge", 0.625, 0.125, 0.2998], ["Ge", 0.875, 0.375, 0.2998], ["Ge", 0.625, 0.625, 0.2998], ["Ge", 0.875, 0.875, 0.2998], ["Ge", 0.0, 0.0, 0.257], ["Ge", 0.25, 0.25, 0.257], ["Ge", 0.0, 0.5, 0.257], ["Ge", 0.25, 0.75, 0.257], ["Ge", 0.5, 0.0, 0.257], ["Ge", 0.75, 0.25, 0.257], ["Ge", 0.5, 0.5, 0.257], ["Ge", 0.75, 0.75, 0.257], ["Ge", 0.125, 0.375, 0.2141], ["Ge", 0.375, 0.125, 0.2141], ["Ge", 0.125, 0.875, 0.2141], ["Ge", 0.375, 0.625, 0.2141], ["Ge", 0.625, 0.375, 0.2141], ["Ge", 0.875, 0.125, 0.2141], ["Ge", 0.625, 0.875, 0.2141], ["Ge", 0.875, 0.625, 0.2141], ["Ge", 0.0, 0.25, 0.1713], ["Ge", 0.25, 0.0, 0.1713], ["Ge", 0.0, 0.75, 0.1713], ["Ge", 0.25, 0.5, 0.1713], ["Ge", 0.5, 0.25, 0.1713], ["Ge", 0.75, 0.0, 0.1713], ["Ge", 0.5, 0.75, 0.1713], ["Ge", 0.75, 0.5, 0.1713], ["Ge", 0.125, 0.125, 0.1285], ["Ge", 0.375, 0.375, 0.1285], ["Ge", 0.125, 0.625, 0.1285], ["Ge", 0.375, 0.875, 0.1285], ["Ge", 0.625, 0.125, 0.1285], ["Ge", 0.875, 0.375, 0.1285], ["Ge", 0.625, 0.625, 0.1285], ["Ge", 0.875, 0.875, 0.1285], ["Ge", 0.9986, 0.0029, 0.083], ["Ge", 0.2509, 0.2515, 0.0844], ["Ge", 0.0013, 0.4986, 0.0857], ["Ge", 0.2557, 0.7435, 0.0869], ["Ge", 0.5052, 0.9979, 0.0877], ["Ge", 0.7548, 0.2466, 0.0815], ["Ge", 0.5033, 0.4966, 0.0832], ["Ge", 0.7524, 0.7499, 0.0835], ["Ge", 0.1305, 0.3829, 0.0416], ["Ge", 0.3838, 0.123, 0.0465], ["Ge", 0.1353, 0.8739, 0.0471], ["Ge", 0.3696, 0.6147, 0.0414], ["Ge", 0.6266, 0.3728, 0.0377], ["Ge", 0.8824, 0.125, 0.0337], ["Ge", 0.629, 0.8825, 0.0426], ["Ge", 0.8815, 0.6233, 0.0418], ["Ge", 0.0067, 0.2756, 0.9941], ["Ge", 0.2795, 0.9794, 0.0056], ["Ge", 0.0306, 0.7373, 0.005], ["Ge", 0.2275, 0.5196, 0.9923], ["Ge", 0.5092, 0.226, 0.9986], ["Ge", 0.7253, 0.0197, 0.992], ["Ge", 0.4807, 0.7667, 0.0071], ["Ge", 0.7795, 0.4801, 0.9972], ["O", 0.0753, 0.9784, 0.544], ["O", 0.3551, 0.7997, 0.7021], ["O", 0.4756, 0.7803, 0.6147], ["Ga", 0.6292, 0.2975, 0.6822], ["O", 0.4782, 0.1164, 0.8165], ["Ga", 0.1357, 0.1178, 0.5199], ["O", 0.0882, 0.2616, 0.9485], ["O", 0.4921, 0.0945, 0.4689], ["O", 0.3792, 0.8704, 0.9829], ["Ga", 0.8882, 0.4868, 0.9111], ["Ga", 0.8853, 0.7276, 0.5658], ["O", 0.9455, 0.3453, 0.6229], ["O", 0.9289, 0.8151, 0.8861], ["Ga", 0.0317, 0.8943, 0.7293], ["O", 0.9754, 0.8216, 0.6058], ["Ga", 0.8813, 0.2427, 0.7272], ["O", 0.9478, 0.8327, 0.9746], ["O", 0.2911, 0.1018, 0.5521], ["O", 0.0187, 0.0403, 0.475], ["O", 0.5659, 0.8738, 0.5219], ["O", 0.2383, 0.7443, 0.5611], ["O", 0.6207, 0.1327, 0.9788], ["O", 0.775, 0.3042, 0.564], ["O", 0.6855, 0.9776, 0.779], ["O", 0.7361, 0.98, 0.8595], ["O", 0.1566, 0.3039, 0.8724], ["O", 0.2412, 0.1883, 0.4814], ["O", 0.1444, 0.6505, 0.9819], ["Zr", 0.5754, 0.7042, 0.5076], ["Ga", 0.858, 0.6085, 0.8177], ["Ga", 0.0769, 0.8548, 0.8554], ["O", 0.4696, 0.3126, 0.6915], ["O", 0.2638, 0.5261, 0.8601], ["Zr", 0.4739, 0.4272, 0.735], ["O", 0.89, 0.579, 0.5835], ["Ga", 0.6613, 0.5844, 0.9017], ["Ga", 0.1137, 0.8392, 0.5725], ["O", 0.0231, 0.7441, 0.5337], ["O", 0.3676, 0.5726, 0.7243], ["O", 0.0134, 0.9619, 0.8229], ["O", 0.3769, 0.759, 0.9013], ["O", 0.581, 0.7688, 0.7584], ["Ga", 0.7772, 0.8277, 0.87], ["O", 0.6838, 0.7052, 0.461], ["O", 0.5214, 0.5338, 0.8858], ["Ga", 0.8462, 0.2228, 0.5229], ["O", 0.6784, 0.3204, 0.8215], ["O", 0.7942, 0.552, 0.8705], ["O", 0.2423, 0.038, 0.9589], ["O", 0.8205, 0.8501, 0.536], ["O", 0.5835, 0.5626, 0.7123], ["O", 0.9584, 0.6333, 0.7688], ["Zr", 0.2725, 0.0785, 0.6164], ["O", 0.6718, 0.0817, 0.6154], ["Zr", 0.5755, 0.9188, 0.6469], ["Ga", 0.0552, 0.4092, 0.7426], ["O", 0.5022, 0.9608, 0.9096], ["Zr", 0.8553, 0.0214, 0.8069], ["Ga", 0.0054, 0.2239, 0.5966], ["O", 0.4841, 0.5496, 0.4824], ["O", 0.9974, 0.0109, 0.6867], ["O", 0.2189, 0.7183, 0.7688], ["O", 0.8897, 0.3856, 0.7554], ["Ga", 0.9837, 0.9092, 0.929], ["O", 0.5663, 0.1274, 0.552], ["O", 0.2556, 0.1101, 0.6804], ["O", 0.0624, 0.7588, 0.7006], ["O", 0.4494, 0.6974, 0.8215], ["Ga", 0.5249, 0.8028, 0.9204], ["O", 0.6803, 0.8529, 0.6017], ["Ga", 0.4024, 0.486, 0.5302], ["Ga", 0.1063, 0.6195, 0.7945], ["O", 0.7784, 0.2173, 0.6853], ["O", 0.1536, 0.1961, 0.6127], ["Zr", 0.2246, 0.6593, 0.6991], ["O", 0.7508, 0.2307, 0.4785], ["O", 0.1662, 0.9853, 0.7388], ["O", 0.891, 0.8962, 0.7554], ["Ga", 0.3951, 0.6209, 0.8705], ["O", 0.246, 0.5023, 0.5285], ["O", 0.3945, 0.3143, 0.8685], ["Zr", 0.8196, 0.4575, 0.6165], ["O", 0.1363, 0.8804, 0.9074], ["O", 0.0869, 0.5314, 0.7078], ["O", 0.5159, 0.0261, 0.7191], ["Ga", 0.0089, 0.9545, 0.6345], ["O", 0.7641, 0.7515, 0.8203], ["Zr", 0.4239, 0.1752, 0.5177], ["Ga", 0.5312, 0.0167, 0.7758], ["O", 0.7538, 0.5273, 0.9457], ["O", 0.2675, 0.6418, 0.6429], ["O", 0.2933, 0.1056, 0.886], ["Zr", 0.2922, 0.2881, 0.9185], ["Ga", 0.9479, 0.6307, 0.711], ["O", 0.7405, 0.9728, 0.9417], ["Ga", 0.6128, 0.6886, 0.8047], ["Ga", 0.3233, 0.8039, 0.802], ["Ga", 0.7095, 0.6162, 0.6823], ["O", 0.0315, 0.5432, 0.9207], ["O", 0.6843, 0.6605, 0.5484], ["O", 0.0466, 0.2585, 0.7177], ["O", 0.5564, 0.7137, 0.9649], ["Ga", 0.5235, 0.2665, 0.8369], ["O", 0.3873, 0.9325, 0.7733], ["O", 0.4556, 0.6146, 0.5612], ["O", 0.9751, 0.0646, 0.9197], ["O", 0.8889, 0.3847, 0.4438], ["O", 0.0024, 0.5399, 0.8347], ["O", 0.1685, 0.9386, 0.6191], ["O", 0.6283, 0.1963, 0.8834], ["Ga", 0.7987, 0.0893, 0.6518], ["O", 0.8753, 0.8789, 0.4488], ["O", 0.2443, 0.1951, 0.8025], ["O", 0.6547, 0.7474, 0.8933], ["O", 0.3748, 0.3616, 0.4488], ["O", 0.8168, 0.0638, 0.5303], ["O", 0.2359, 0.7203, 0.4704], ["O", 0.7371, 0.9647, 0.6799], ["Zr", 0.3045, 0.9426, 0.9103], ["O", 0.8086, 0.7197, 0.7092], ["Ga", 0.3462, 0.6932, 0.5982], ["Ga", 0.4875, 0.7005, 0.717], ["O", 0.8965, 0.3846, 0.9808], ["Ga", 0.3156, 0.0757, 0.8296], ["O", 0.8726, 0.3274, 0.8995], ["O", 0.3926, 0.876, 0.444], ["O", 0.8735, 0.1325, 0.764], ["Ga", 0.7374, 0.4041, 0.7773], ["O", 0.6004, 0.7834, 0.6844], ["O", 0.6727, 0.5889, 0.6295], ["Zr", 0.3485, 0.9751, 0.7106], ["O", 0.4201, 0.2508, 0.9568], ["O", 0.161, 0.4519, 0.782], ["O", 0.2782, 0.9173, 0.8418], ["O", 0.9223, 0.085, 0.6156], ["O", 0.4177, 0.9991, 0.6459], ["O", 0.8483, 0.5223, 0.6763], ["O", 0.1419, 0.713, 0.8433], ["Zr", 0.2656, 0.3559, 0.8226], ["Ga", 0.6435, 0.0427, 0.9018], ["O", 0.0394, 0.5539, 0.4722], ["O", 0.6468, 0.3505, 0.7364], ["O", 0.0103, 0.219, 0.5388], ["Ga", 0.1168, 0.1161, 0.7076], ["Ga", 0.9332, 0.9521, 0.5159], ["Zr", 0.68, 0.9657, 0.5541], ["Ga", 0.6032, 0.692, 0.5961], ["Zr", 0.0115, 0.2086, 0.8924], ["Ga", 0.6497, 0.2284, 0.5878], ["O", 0.4351, 0.3702, 0.7926], ["O", 0.7126, 0.5563, 0.7919], ["O", 0.6526, 0.3393, 0.629], ["O", 0.8906, 0.1691, 0.8456], ["Ga", 0.1119, 0.5763, 0.876], ["O", 0.4502, 0.3356, 0.5348], ["Zr", 0.727, 0.8665, 0.7309], ["Ga", 0.7667, 0.2587, 0.8636], ["Zr", 0.1485, 0.6329, 0.511], ["O", 0.2709, 0.4469, 0.9484]]}, "structure_after_r2scan": {"lattice_angstrom": [[11.361, 0.0, 0.0], [0.0, 11.361, 0.0], [0.0, 0.0, 33.159]], "sites_fractional": [["Ge", 0.9813, 0.9919, 0.4255], ["Ge", 0.2612, 0.25, 0.4317], ["Ge", 0.9858, 0.4895, 0.4232], ["Ge", 0.2834, 0.7738, 0.4255], ["Ge", 0.4805, 0.9922, 0.4254], ["Ge", 0.781, 0.2784, 0.4299], ["Ge", 0.4604, 0.4771, 0.4322], ["Ge", 0.7799, 0.7775, 0.4238], ["Ge", 0.1262, 0.3693, 0.3874], ["Ge", 0.3686, 0.1241, 0.3833], ["Ge", 0.1301, 0.8797, 0.3872], ["Ge", 0.3748, 0.6221, 0.3846], ["Ge", 0.6226, 0.3788, 0.3922], ["Ge", 0.8721, 0.1325, 0.3842], ["Ge", 0.6334, 0.8893, 0.3861], ["Ge", 0.8793, 0.6301, 0.3826], ["Ge", 0.0041, 0.2498, 0.3422], ["Ge", 0.247, 0.001, 0.3411], ["Ge", 0.0066, 0.7539, 0.3422], ["Ge", 0.2484, 0.4968, 0.3428], ["Ge", 0.5028, 0.2528, 0.3445], ["Ge", 0.7524, 0.006, 0.341], ["Ge", 0.5067, 0.7519, 0.344], ["Ge", 0.745, 0.501, 0.3441], ["Ge", 0.125, 0.125, 0.2998], ["Ge", 0.375, 0.375, 0.2998], ["Ge", 0.125, 0.625, 0.2998], ["Ge", 0.375, 0.875, 0.2998], ["Ge", 0.625, 0.125, 0.2998], ["Ge", 0.875, 0.375, 0.2998], ["Ge", 0.625, 0.625, 0.2998], ["Ge", 0.875, 0.875, 0.2998], ["Ge", 0.0, 0.0, 0.257], ["Ge", 0.25, 0.25, 0.257], ["Ge", 0.0, 0.5, 0.257], ["Ge", 0.25, 0.75, 0.257], ["Ge", 0.5, 0.0, 0.257], ["Ge", 0.75, 0.25, 0.257], ["Ge", 0.5, 0.5, 0.257], ["Ge", 0.75, 0.75, 0.257], ["Ge", 0.125, 0.375, 0.2141], ["Ge", 0.375, 0.125, 0.2141], ["Ge", 0.125, 0.875, 0.2141], ["Ge", 0.375, 0.625, 0.2141], ["Ge", 0.625, 0.375, 0.2141], ["Ge", 0.875, 0.125, 0.2141], ["Ge", 0.625, 0.875, 0.2141], ["Ge", 0.875, 0.625, 0.2141], ["Ge", 0.0, 0.25, 0.1713], ["Ge", 0.25, 0.0, 0.1713], ["Ge", 0.0, 0.75, 0.1713], ["Ge", 0.25, 0.5, 0.1713], ["Ge", 0.5, 0.25, 0.1713], ["Ge", 0.75, 0.0, 0.1713], ["Ge", 0.5, 0.75, 0.1713], ["Ge", 0.75, 0.5, 0.1713], ["Ge", 0.125, 0.125, 0.1285], ["Ge", 0.375, 0.375, 0.1285], ["Ge", 0.125, 0.625, 0.1285], ["Ge", 0.375, 0.875, 0.1285], ["Ge", 0.625, 0.125, 0.1285], ["Ge", 0.875, 0.375, 0.1285], ["Ge", 0.625, 0.625, 0.1285], ["Ge", 0.875, 0.875, 0.1285], ["Ge", 0.9974, 0.0024, 0.0842], ["Ge", 0.2489, 0.2514, 0.0844], ["Ge", 0.9977, 0.4997, 0.0865], ["Ge", 0.2515, 0.7475, 0.0878], ["Ge", 0.4999, 0.003, 0.0868], ["Ge", 0.7494, 0.2472, 0.083], ["Ge", 0.5003, 0.4964, 0.0849], ["Ge", 0.7503, 0.7507, 0.085], ["Ge", 0.122, 0.3793, 0.0427], ["Ge", 0.3735, 0.122, 0.0426], ["Ge", 0.1282, 0.8724, 0.0463], ["Ge", 0.3651, 0.6148, 0.0447], ["Ge", 0.6151, 0.3673, 0.0391], ["Ge", 0.8718, 0.1208, 0.0371], ["Ge", 0.6248, 0.8805, 0.0443], ["Ge", 0.8724, 0.6207, 0.0426], ["Ge", 0.9858, 0.2716, 0.9998], ["Ge", 0.2742, 0.9696, 0.0031], ["Ge", 0.0215, 0.7312, 0.0066], ["Ge", 0.2211, 0.5219, 0.998], ["Ge", 0.5032, 0.2251, 0.9955], ["Ge", 0.7187, 0.0161, 0.995], ["Ge", 0.4799, 0.7602, 0.0108], ["Ge", 0.7644, 0.4753, 0.0005], ["O", 0.07, 0.9484, 0.5357], ["O", 0.3405, 0.762, 0.7031], ["O", 0.4612, 0.7402, 0.6139], ["Ga", 0.6273, 0.2546, 0.6796], ["O", 0.4763, 0.0793, 0.8103], ["Ga", 0.1285, 0.0988, 0.517], ["O", 0.0544, 0.24, 0.9544], ["O", 0.4907, 0.0847, 0.4675], ["O", 0.3769, 0.8575, 0.9858], ["Ga", 0.8699, 0.4471, 0.9155], ["Ga", 0.8818, 0.7097, 0.5642], ["O", 0.9474, 0.332, 0.6207], ["O", 0.9233, 0.7718, 0.8857], ["Ga", 0.0178, 0.8608, 0.727], ["O", 0.9717, 0.8011, 0.6031], ["Ga", 0.8691, 0.1924, 0.729], ["O", 0.9437, 0.8202, 0.9735], ["O", 0.2787, 0.0887, 0.5523], ["O", 0.0114, 0.0534, 0.4734], ["O", 0.5584, 0.8699, 0.5166], ["O", 0.2365, 0.7227, 0.5592], ["O", 0.6145, 0.126, 0.9793], ["O", 0.7729, 0.2818, 0.5628], ["O", 0.6777, 0.9172, 0.7831], ["O", 0.7381, 0.9347, 0.8618], ["O", 0.184, 0.2723, 0.8794], ["O", 0.2407, 0.1745, 0.4799], ["O", 0.134, 0.6448, 0.9834], ["Zr", 0.567, 0.7058, 0.497], ["Ga", 0.8405, 0.5564, 0.8198], ["Ga", 0.0883, 0.8153, 0.851], ["O", 0.4655, 0.2619, 0.6817], ["O", 0.2586, 0.4895, 0.87], ["Zr", 0.4547, 0.3832, 0.724], ["O", 0.8606, 0.5617, 0.5797], ["Ga", 0.6393, 0.5406, 0.9032], ["Ga", 0.1091, 0.8175, 0.5681], ["O", 0.0193, 0.712, 0.5331], ["O", 0.353, 0.5314, 0.7138], ["O", 0.002, 0.906, 0.818], ["O", 0.3751, 0.7352, 0.9021], ["O", 0.5596, 0.7277, 0.7566], ["Ga", 0.7712, 0.7778, 0.8703], ["O", 0.696, 0.6984, 0.4587], ["O", 0.4858, 0.4957, 0.8973], ["Ga", 0.8481, 0.2026, 0.5218], ["O", 0.6766, 0.2745, 0.8206], ["O", 0.7694, 0.4985, 0.8724], ["O", 0.2427, 0.0156, 0.9543], ["O", 0.8139, 0.8272, 0.5334], ["O", 0.5717, 0.5224, 0.7101], ["O", 0.9429, 0.5838, 0.7708], ["Zr", 0.271, 0.0571, 0.616], ["O", 0.6654, 0.0545, 0.6134], ["Zr", 0.5668, 0.8743, 0.6423], ["Ga", 0.0367, 0.3665, 0.7439], ["O", 0.5067, 0.9293, 0.9115], ["Zr", 0.8482, 0.981, 0.809], ["Ga", 0.0015, 0.2025, 0.598], ["O", 0.4691, 0.5461, 0.4819], ["O", 0.9935, 0.9795, 0.6841], ["O", 0.2094, 0.661, 0.7675], ["O", 0.8718, 0.3436, 0.7526], ["Ga", 0.9845, 0.8739, 0.9247], ["O", 0.5577, 0.1085, 0.5518], ["O", 0.258, 0.078, 0.6817], ["O", 0.0406, 0.7183, 0.7026], ["O", 0.44, 0.6541, 0.8214], ["Ga", 0.5227, 0.7727, 0.9231], ["O", 0.6643, 0.828, 0.5957], ["Ga", 0.3933, 0.4635, 0.5283], ["Ga", 0.0903, 0.5686, 0.7956], ["O", 0.7721, 0.1719, 0.6849], ["O", 0.1396, 0.161, 0.6209], ["Zr", 0.2017, 0.6199, 0.6991], ["O", 0.757, 0.2192, 0.4771], ["O", 0.1605, 0.9412, 0.7352], ["O", 0.8758, 0.8754, 0.751], ["Ga", 0.381, 0.5994, 0.8719], ["O", 0.2371, 0.479, 0.5231], ["O", 0.4104, 0.2883, 0.8561], ["Zr", 0.8109, 0.4325, 0.6139], ["O", 0.1366, 0.844, 0.904], ["O", 0.0714, 0.4888, 0.7097], ["O", 0.5219, 0.9645, 0.7183], ["Ga", 0.008, 0.9345, 0.6308], ["O", 0.7519, 0.7015, 0.8211], ["Zr", 0.4165, 0.1549, 0.5164], ["Ga", 0.5315, 0.9705, 0.7747], ["O", 0.7351, 0.504, 0.9478], ["O", 0.2298, 0.6209, 0.642], ["O", 0.3089, 0.0464, 0.8724], ["Zr", 0.3313, 0.3495, 0.9103], ["Ga", 0.9289, 0.5906, 0.713], ["O", 0.7443, 0.96, 0.9465], ["Ga", 0.6041, 0.6454, 0.8009], ["Ga", 0.3148, 0.7521, 0.7968], ["Ga", 0.6942, 0.5861, 0.68], ["O", 0.0138, 0.5079, 0.9235], ["O", 0.635, 0.6345, 0.5422], ["O", 0.034, 0.2103, 0.7218], ["O", 0.5534, 0.6967, 0.9698], ["Ga", 0.5366, 0.201, 0.8406], ["O", 0.3759, 0.9015, 0.7747], ["O", 0.4255, 0.5497, 0.5744], ["O", 0.9886, 0.0303, 0.9167], ["O", 0.8855, 0.387, 0.4437], ["O", 0.9829, 0.4909, 0.8381], ["O", 0.1652, 0.918, 0.614], ["O", 0.6386, 0.1538, 0.8828], ["Ga", 0.7908, 0.0486, 0.6495], ["O", 0.8846, 0.8793, 0.4504], ["O", 0.2292, 0.1393, 0.797], ["O", 0.6415, 0.7034, 0.8936], ["O", 0.3673, 0.3582, 0.4468], ["O", 0.8121, 0.0443, 0.5282], ["O", 0.2456, 0.7237, 0.473], ["O", 0.7324, 0.9182, 0.6749], ["Zr", 0.3035, 0.9158, 0.9082], ["O", 0.7875, 0.678, 0.715], ["Ga", 0.3233, 0.6584, 0.6], ["Ga", 0.4733, 0.6585, 0.7131], ["O", 0.8771, 0.3767, 0.9834], ["Ga", 0.3079, 0.0118, 0.818], ["O", 0.8707, 0.2899, 0.9005], ["O", 0.4098, 0.8579, 0.4413], ["O", 0.8232, 0.105, 0.7695], ["Ga", 0.7188, 0.3579, 0.7745], ["O", 0.5904, 0.7405, 0.6816], ["O", 0.6586, 0.5543, 0.627], ["Zr", 0.346, 0.9364, 0.7082], ["O", 0.433, 0.2652, 0.9504], ["O", 0.1381, 0.4024, 0.7858], ["O", 0.251, 0.8564, 0.8342], ["O", 0.9155, 0.0611, 0.6138], ["O", 0.4094, 0.9599, 0.6454], ["O", 0.8373, 0.498, 0.6738], ["O", 0.1285, 0.6597, 0.8427], ["Zr", 0.2616, 0.2955, 0.8164], ["Ga", 0.6501, 0.004, 0.9039], ["O", 0.0486, 0.5566, 0.4644], ["O", 0.6268, 0.3073, 0.7337], ["O", 0.0095, 0.1974, 0.5407], ["Ga", 0.1153, 0.0788, 0.7061], ["Ga", 0.922, 0.933, 0.5097], ["Zr", 0.6737, 0.9467, 0.5521], ["Ga", 0.5664, 0.6303, 0.5918], ["Zr", 0.0249, 0.1831, 0.8983], ["Ga", 0.6487, 0.2031, 0.5861], ["O", 0.3867, 0.3383, 0.7759], ["O", 0.6964, 0.5083, 0.792], ["O", 0.6584, 0.309, 0.6285], ["O", 0.9024, 0.1291, 0.8465], ["Ga", 0.0935, 0.5358, 0.8785], ["O", 0.4472, 0.3152, 0.5302], ["Zr", 0.7114, 0.8321, 0.7287], ["Ga", 0.7786, 0.2214, 0.8612], ["Zr", 0.1515, 0.6186, 0.5074], ["O", 0.2701, 0.4559, 0.9539]]}, "definitions": "The barrier for holes is the channel's valence edge less the insulator's, and that for electrons is the insulator's conduction edge less the channel's. By our own rule, the glass's valence edge passes over one filled level for every 20 anions, which in oxides usually puts it 0.2 to 0.7 eV under the highest, and with nitrogen can put it further. Its conduction edge passes over up to as many empty levels that are spread over fewer than ten atoms.", "run_times": ["r²SCAN and HSE06 on the channel's crystal in our DFT code (8 atoms): 44 s on 16 vCPUs (Intel Xeon).", "melt, quench and vibrations of the glass with PET-MAD, 6 runs (114 atoms): 2,698 to 2,878 s each on 4 vCPUs (AMD EPYC).", "r²SCAN relaxation of the glass in our DFT code, 6 runs (114 atoms): 90 to 799 s each on 16 vCPUs (AMD EPYC, Intel Xeon).", "levels of the glass in our DFT code, once with HSE06 and twice with dielectric-dependent PBE0, 6 runs (114 atoms): 331 to 737 s each on 16 vCPUs (AMD EPYC, Intel Xeon).", "melt and quench of the insulator on the channel with PET-MAD, 10 runs (247 atoms): 568 to 1,208 s each on 16 vCPUs (AMD EPYC, Intel Xeon).", "r²SCAN relaxation of the stack in our DFT code, 10 runs (247 atoms): 283 to 828 s each on 16 vCPUs (Intel Xeon)."]}